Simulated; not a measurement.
{"formula": "Zn2FeWO6", "space_group": "P1", "property": "band gap", "method": {"name": "HSE06, without phonons or spin–orbit coupling, but for the values that name the coupling", "program": "dft", "known_error": "In our tests on 44 magnetic insulators of 3d metals, HSE06 missed the measured gap, mostly an edge of absorption, by 0.7 eV on average, and was usually too wide."}, "notes": ["Those differ slightly, which adds to the error of any difference between the runs, and can by itself fail a check.", "Whether the gap is direct is judged in the zone of the magnetic cell, which is twice as large as the crystal's primitive cell and folds its bands.", "That is with the moments along c, and is only an estimate, since a magnet's band edges may be other states in the two methods.", "The remaining notes are on the crystal's structure and ground state.", "r²SCAN+U can choose the wrong magnetic order, or give one to a crystal that really has none."], "values": {"band_gap_eV": 2.06, "gap_type": "direct", "least_direct_gap_eV": 2.06, "band_gap_with_spin_orbit_eV": 1.99, "sizes_of_the_largest_moments_within_atomic_spheres_μB": {"Fe": 3.41}}, "structure": {"cell": {"a": 5.173, "b": 5.198, "c": 5.505, "alpha": 91.32, "beta": 117.14, "gamma": 119.27}, "sites": [["Zn", "1a", 0, 0, 0], ["Zn", "1a", 0.0673, 0.534, 0.6097], ["Fe", "1a", 0.485, 0.2409, 0.736], ["W", "1a", 0.4946, 0.748, 0.2449], ["O", "1a", 0.0117, 0.6405, 0.9567], ["O", "1a", 0.3155, 0.3617, 0.9542], ["O", "1a", 0.3262, 0.4987, 0.4425], ["O", "1a", 0.5921, 0.9462, 0.965], ["O", "1a", 0.6052, 0.113, 0.4529], ["O", "1a", 0.9393, 0.8259, 0.4436]], "relaxed_in": "r²SCAN+U (U = 2.5 eV on Fe and 3 eV on W)", "starting_structure": "a calculated one from the Alexandria database"}, "ground_state": {"method": "r²SCAN+U", "program": "dft", "energy_above_hull_meV_per_atom": 64, "band_gap_eV": 1.66, "band_gap_with_spin_orbit_eV": 1.59, "magnetic_order": "antiferromagnetic"}, "notes_on_the_results": {"notes": ["The gap with spin–orbit coupling is HSE06's, less the 0.07 eV that the coupling takes from the gap in r²SCAN+U on this structure."]}, "run_times": {"this_property": ["HSE06 single point (20 atoms, 32 k-points, spin-polarised): 56 s on 16 vCPUs (AMD EPYC).", "PBEsol+U single point, 2 runs (20 atoms, 12 k-points, spin-polarised): 13 to 17 s each on 4 vCPUs (AMD EPYC).", "PBEsol+U search for the lowest filling of the orbitals (20 atoms, 12 k-points, spin-polarised, light settings): 98 s on 4 vCPUs (AMD EPYC).", "HSE06 single point (20 atoms, 32 k-points, spin-polarised): 9.8 min on 16 vCPUs (AMD EPYC).", "Together these used 3.0 vCPU-hours."]}}